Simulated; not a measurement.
{"formula": "NaZnVF6", "space_group": "P-31c", "property": "magnetic ordering temperature, exchange couplings and magnons", "method": {"name": "r²SCAN+U (U = 1 eV on V) fit to collinear orders' energies, with a classical Monte Carlo", "program": "The DFT code and UppASD 6.0.2", "known_error": "On oxides and fluorides with a U it was mostly too low, and came within a quarter of the measured ordering temperature for 7 of 9 in our first test but only 1 of 11 in a second, where it gave 0.1 to 2 times the measured one, and it was far too high for a ferromagnetic iodide."}, "notes": ["These values belong to the calculated collinear order, which may well not be the real one, and another order would have others.", "The couplings are from the energies of collinear orders, with the relaxed crystal held. 10 runs were made, in cells of up to 36 atoms. The k-meshes have 24 to 48 points.", "The model leaves out anisotropy, which can hold a collinear order against a small gain.", "The Curie–Weiss temperature is much rougher than an ordering temperature, and can have the wrong sign where couplings compete.", "A coupling's neighbours are the number of such pairs that an atom of its first site has, on average.", "With the same couplings, quantum spins S would have mean-field and Curie–Weiss temperatures (S + 1)/S times as large as these classical ones.", "With a U the couplings and magnons may still be too strong. Classical spins order too low, which can hide that in the temperature.", "The remaining notes are on the crystal's structure and ground state.", "In our tests on five chlorides and bromides, the gap in r²SCAN with a U was up to 1.5 eV too narrow. We have tested no fluoride, whose gap may be several eV too narrow.", "r²SCAN+U can choose the wrong magnetic order, or give one to a crystal that really has none."], "caution": "Some of these results are doubtful; see the notes after them.", "structure": {"cell": {"a": 5.263, "c": 9.563}, "sites": [["Na", "2b", 0, 0, 0], ["Zn", "2c", "1/3", "2/3", 0.25], ["V", "2d", "2/3", "1/3", 0.25], ["F", "12i", 0.0126, 0.3639, 0.6403]], "relaxed_in": "r²SCAN+U (U = 1 eV on V)", "starting_structure": "a calculated one from the Alexandria database"}, "values": {"curie_temperature_K": null, "mean_field_temperature_K": null, "curie_weiss_temperature_K": -0.65, "model_keeps_the_order": false, "magnon_bandwidth_meV": null, "mean_spins_with_what_they_induce_μB": {"V": 2.0}, "chief_couplings": [{"pair": "V–V", "distance_Å": 5.26, "neighbours": 6, "J_meV": -0.03}, {"pair": "V–V", "distance_Å": 5.67, "neighbours": 6, "J_meV": 0.0}, {"pair": "V–V", "distance_Å": 7.73, "neighbours": 6, "J_meV": 0.0}]}, "ground_state": {"method": "r²SCAN+U", "program": "dft", "energy_above_hull_meV_per_atom": 20, "magnetic_order": "ferromagnetic", "kind_of_order_is_decided_in_this_method": false}, "notes_on_the_results": {"notes": ["They are fitted to E = −Σ J e·e over pairs of unit vectors, so a positive J favours parallel spins. There are 3 couplings, out to 7.7 Å, which take in those of longer bonds. The fit misses the energies by 0.00 meV per spin, where those energies span 0.13 meV per spin. One of the orders lies 0.11 meV per spin below the calculated order.", "All of one atom's couplings add up to: V −0.17 meV.", "Cooled in UppASD, the model ends in a spiral or canted state, 0.13 meV per spin below this order. In that state the V–V pairs at 5.26 Å that are parallel in this order have a mean cosine of −0.50, and the V–V pairs at 5.67 Å that are parallel in this order have a mean cosine of 0.00.", "In a classical Monte Carlo (UppASD) the cooled state orders at 0.13 K, against 0.35 K in mean field. Since that state isn't the collinear order that was calculated, neither of its temperatures is given as a value. In two directions or three the order has next to no stiffness against a slow twist, since its couplings are weak there, or cancel. The Monte Carlo's figure then rests on what little holds the order together, and on the shape of the sample that was simulated, so it isn't given as a value. Whether and where the real crystal orders would also depend on quantum fluctuations and on the anisotropy, which is left out.", "The remaining notes are on the crystal's structure and ground state.", "The magnetic order is undecided, since the lowest states are too close to rank with confidence."]}, "run_times": {"this_property": ["r²SCAN+U single point, 2 runs (18 atoms, 48 k-points, spin-polarised): 22 to 31 s each on 4 vCPUs (Intel Xeon).", "r²SCAN+U single point, 8 runs (36 atoms, spin-polarised): from 15 s to 31 s (both of those: 24 k-points) on 16 vCPUs (Intel Xeon), summing to 2.9 min.", "UppASD, classical Heisenberg Monte Carlo temperature scan with the model's ground state (2 spins and 18 couplings per cell, supercells of some thousands of spins): 98 s on 16 vCPUs (AMD EPYC).", "Together these used 76 vCPU-minutes."]}}